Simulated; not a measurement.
{"formula": "Ru2O5", "space_group": "C2/m", "property": "relaxed structure and formation energy", "method": {"name": "r²SCAN", "program": "dft", "known_error": "On oxides and halides in our tests, it missed measured formation enthalpies by 0.07 eV per atom and volumes by 1% on average. Its competing phases and elements may have used any of our builds. Put on one zero, their energies agreed within 0.13 meV per atom in nine of ten, but about one magnetic run in fifty ended in another state."}, "notes": ["The hull is built from a list of measured and predicted phases of these elements, in the same method. Most of those were relaxed by a learned potential and then loosely by DFT, which in a few left the potential's cell as it was.", "In our tests the cohesive energies of 22 transition metals missed by 0.4 eV per atom on average, and a compound carries its elements' errors in proportion.", "A label such as O1 counts that element's sites, in the structure's order.", "The formation energy is relative to hcp Ru and O₂ molecules.", "The calculation leaves out spin–orbit coupling, which is strong on Ru, and can change or remove the moments, and with them the order and any gap.", "r²SCAN can choose the wrong magnetic order, or give one to a crystal that really has none."], "caution": "Some of these results are doubtful; see the notes after them.", "structure": {"cell": {"a": 9.386, "b": 3.858, "c": 6.118, "beta": 128.14}, "sites": [["Ru", "4i", 0.087, 0, 0.8009], ["O", "2a", 0, 0, 0], ["O", "4i", 0.141, 0, 0.5435], ["O", "4i", 0.3558, 0, 0.1358]], "relaxed_in": "r²SCAN", "before_relaxation": {"source": "a calculated one from the Open Quantum Materials Database", "space_group": "P-1", "cell": {"a": 3.85, "b": 5.047, "c": 5.345, "alpha": 94.89, "beta": 109.66, "gamma": 111.03}, "sites": [["Ru", "2i", 0.2891, 0.3821, 0.1968], ["O", "1a", 0, 0, 0], ["O", "2i", 0.2274, 0.5761, 0.8779], ["O", "2i", 0.4113, 0.262, 0.5361]]}}, "values": {"formation_energy_eV_per_atom": -0.94, "energy_above_hull_meV_per_atom": 91, "cohesive_energy_eV_per_atom": 4.77, "band_gap_eV": 0.44, "gap_is_direct": false, "least_direct_gap_eV": 0.73, "density_g_per_cm3": 5.38, "volume_Å3_per_atom": 12.45, "magnetic_order": "antiferromagnetic", "kind_of_order_is_decided_in_this_method": true, "net_moment_μB_per_formula_unit": 0.0, "dimensions_of_bonding": 3, "is_polar": false, "nearest_neighbours_Å": {"Ru–O": 1.84}, "neighbours": {"Ru": "6 O at 1.84 to 2.04 Å [RuO₆ octahedron, uneven bonds, angles 77 to 102°]", "O1": "2 Ru at 1.84 Å (180° apart)", "O2": "2 Ru at 1.86 and 1.93 Å (103° apart)", "O3": "3 Ru (2 at 1.98 and 1 at 2.04 Å)"}, "shortest_distances_of_other_pairs_Å": {"Ru–Ru": 2.97}, "lowest_mixture_of_other_formulas": [{"formula": "RuO2", "space_group": "P4_2/mnm", "share_of_atoms": 0.857, "formation_energy_eV_per_atom": -1.193, "structure_is_from": "the Materials Project"}, {"formula": "O2", "space_group": "C2/m", "share_of_atoms": 0.143, "formation_energy_eV_per_atom": -0.028, "structure_is_from": "the Materials Project"}], "energy_above_that_mixture_meV_per_atom": 87}, "notes_on_the_results": {"notes": ["DFT reaches this structure both by itself and after a learned potential has taken the relaxation's first steps. No distortion of lower symmetry was looked for, except any that an order of spins or orbitals brings, so the crystal may be unstable against one.", "The crystal's relaxation began in space group P-1 with 7 atoms in the primitive cell, and ended within 0.03 Å of the higher symmetry of space group C2/m.", "Through its 6 O, Ru shares edges with 3 Ru, and corners with 3 Ru (Ru–O–Ru 155 to 180°).", "The crystal lies 91 meV per atom above another structure of this formula, one from Alexandria in space group C2/c. That structure has a formation energy of −1.031 eV per atom and 10.6 Å³ per atom, and is listed with 14 atoms in its primitive cell. On its own mesh of k-points, that structure's gap is 0.1 eV in r²SCAN (a full calculation may find another magnetic order, and a gap that differs by about 1 eV).", "The band gap is indirect, from a point near k = (0.47, 0.49, −0.12) to a point near k = (0.79, 0.22, 0.18). The least direct gap lies at a point near k = (0.49, 0.38, −0.02). Here k is in the reciprocal axes of the conventional cell.", "Without a U, the gap in r²SCAN of a compound with moments on an open d shell can be several times too narrow."]}, "run_times": {"relaxation_and_ground_state": ["The learned potential PET-MAD, first guess at the structure, which DFT may not use (7 atoms): 21 s on 4 vCPUs (AMD EPYC).", "r²SCAN single point, 15 runs (7 atoms): from 6 s (96 k-points, spin-polarised) to 38 s (480 k-points, spin-polarised) on 4 vCPUs (AMD EPYC), summing to 2.9 min.", "r²SCAN single point, 18 runs (spin-polarised): from 6 s (14 atoms, 144 k-points, light settings) to 18 s (14 atoms, 240 k-points) on 16 vCPUs (AMD EPYC), summing to 2.9 min.", "r²SCAN relaxation, 15 runs: from 8 s (7 atoms, 192 k-points, 5 steps) to 30 s (14 atoms, 240 k-points, spin-polarised, 9 steps) on 16 vCPUs (AMD EPYC), summing to 4.6 min.", "r²SCAN single point with band energies, 3 runs (7 atoms, 480 k-points, spin-polarised): from 14 s (bands at 45 k-points) to 23 s (bands at 387 k-points) on 16 vCPUs (AMD EPYC), summing to 55 s.", "Together these used 2.4 vCPU-hours."]}}